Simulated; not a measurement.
{"formula": "Ca6PdZn5", "space_group": "Cmmm", "property": "plasma frequency and Fermi velocity", "method": {"name": "r²SCAN", "program": "The DFT code and BoltzTraP2 26.3.1", "known_error": "In our tests on 28 metals, its plasma frequencies missed the measured ones by 13% in the median and were mostly too high, most of all in the magnets Fe and FeSn, at 1.7 and 2.6 times the measured."}, "notes": ["BoltzTraP2 interpolated the bands from 16704 irreducible k-points. The sums over the Fermi surface are at 300 K, without spin–orbit coupling. The plasma frequency is Drude's, unscreened. All electrons are taken to have one mean free path λ, which isn't calculated. Correlations that make electrons heavier are left out."], "structure": {"cell": {"a": 5.128, "b": 15.378, "c": 7.252}, "sites": [["Ca", "4k", 0, 0, 0.2429], ["Ca", "8n", 0, 0.3365, 0.2469], ["Pd", "2b", 0.5, 0, 0], ["Zn", "2c", 0.5, 0, 0.5], ["Zn", "4i", 0, 0.1719, 0], ["Zn", "4j", 0, 0.1674, 0.5]], "relaxed_in": "r²SCAN", "starting_structure": "a calculated one from the Alexandria database"}, "values": {"plasma_frequency_eV": 5.18, "rms_fermi_velocity_1e5_m_per_s": 6.09, "resistivity_times_mean_free_path_1e-16_ohm_m2": 12.1, "lowest_plasma_frequency_eV": 4.9, "highest_plasma_frequency_eV": 5.35, "resistivity_times_mean_free_path_along_best_axis_1e-16_ohm_m2": 11.2, "resistivity_times_mean_free_path_along_worst_axis_1e-16_ohm_m2": 13.8}, "ground_state": {"method": "r²SCAN", "program": "dft", "energy_above_hull_meV_per_atom": 55, "magnetic_order": "none"}, "notes_on_the_results": {"notes": ["The plasma frequency is 5.35 eV along c, 5.26 along a and 4.90 along b, with a root mean square of 5.18. On their own k-mesh, these sums have 0.66 states per eV and atom at the Fermi level.", "The resistivity times λ is 11.2 × 10⁻¹⁶ Ω m² along c, 11.7 along a and 13.8 along b, with a harmonic mean of 12.1."]}, "run_times": {"this_property": ["r²SCAN single point with band energies, 25 runs (12 atoms, 160 k-points): from 13 s (bands at 60 k-points) to 77 s (bands at 1,856 k-points) on 16 vCPUs (AMD EPYC), summing to 19 min.", "BoltzTraP2, band interpolation and Boltzmann transport, 5 runs (12 atoms, 9 bands): from 4 s (60 irreducible k-points) to 30 s (2,236 irreducible k-points) on 4 vCPUs (AMD EPYC), summing to 56 s.", "BoltzTraP2, band interpolation and Boltzmann transport, 2 runs (12 atoms, 9 bands): 2.1 min (5,941 irreducible k-points) and 24 min (16,704 irreducible k-points) on 32 vCPUs (AMD EPYC).", "Together these used 19 vCPU-hours."]}}